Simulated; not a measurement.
{"formula": "V3RuIr6", "space_group": "P2_1/m", "property": "magnetic ground state among collinear orders", "method": {"name": "r²SCAN", "program": "dft", "known_error": "On metals of V to Ni other than oxides and halides in our tests, it told rightly whether a magnet has a net moment or is an antiferromagnet in 82 of 96, made strong magnets' net moments 14% too large on average, and gave moments to 13 of 22 that have no magnetic order. Its competing phases and elements may have used any of our builds. Put on one zero, their energies agreed within 0.13 meV per atom in nine of ten, but about one magnetic run in fifty ended in another state."}, "notes": ["The moments are spins alone, and a site's is that within a sphere whose radius is about 0.4 of its atom's shortest bond.", "A label such as V1 counts that element's sites, in the structure's order.", "The values with spin–orbit coupling rest on a further run, with no atom moved and the spins started along c. All the others leave it out.", "The polarisation is averaged over about 0.1 eV.", "Moments that are too large can reverse the polarisation's sign, as they do in iron.", "In our tests r²SCAN made most magnetic metals' net moments too large, a few by over half. A weak moment can be several times too large, and even a large one may not be real."], "caution": "Some of these results are doubtful; see the notes after them.", "values": {"magnetic_order": "ferromagnetic", "kind_of_order_is_decided_in_this_method": false, "net_moment_μB_per_formula_unit": 1.33, "magnetisation_T": 0.11, "site_moments_μB": {"V1": 0.78, "V2": 0.11, "V3": 0.68, "Ru": -0.07, "Ir1": -0.08, "Ir2": -0.08, "Ir3": -0.06, "Ir4": -0.04, "Ir5": -0.04, "Ir6": -0.06}, "spin_polarisation_at_fermi_level_percent": 27, "with_spin_orbit": {"sizes_of_spin_moments_μB": {"V": {"from": 0.1, "to": 0.77}}, "net_spin_moment_μB_per_formula_unit": 1.3}, "without_it_on_the_same_k_points": {"sizes_of_spin_moments_μB": {"V": {"from": 0.09, "to": 0.77}}, "net_spin_moment_μB_per_formula_unit": 1.27}, "list_of_orders": [{"order": "parallel spins", "energy_meV_per_magnetic_atom": 0}, {"order": "spins opposed in all of the V3–V3 pairs at 3.74 Å, all of the V1–V1 pairs at 4.66 Å and none of the V1–V3 pairs at 5.38 Å", "energy_meV_per_magnetic_atom": 0.5}, {"order": "spins opposed in none of the V3–V3 pairs at 3.74 Å, all of the V1–V1 pairs at 4.66 Å and none of the V1–V3 pairs at 5.38 Å", "energy_meV_per_magnetic_atom": 2.7}]}, "structure": {"cell": {"a": 7.201, "b": 4.318, "c": 9.383, "beta": 109.27}, "sites": [["V", "2e", 0.0881, 0.25, 0.2329], ["V", "2e", 0.3012, 0.25, 0.0316], ["V", "2e", 0.6942, 0.25, 0.6306], ["Ru", "2e", 0.9036, 0.25, 0.4338], ["Ir", "2e", 0.0968, 0.25, 0.7318], ["Ir", "2e", 0.2961, 0.25, 0.531], ["Ir", "2e", 0.4948, 0.25, 0.3303], ["Ir", "2e", 0.5005, 0.25, 0.8335], ["Ir", "2e", 0.6997, 0.25, 0.1319], ["Ir", "2e", 0.8921, 0.25, 0.929]], "relaxed_in": "r²SCAN", "starting_structure": "a calculated one from the Alexandria database"}, "ground_state": {"method": "r²SCAN", "program": "dft", "energy_above_hull_meV_per_atom": 30}, "notes_on_the_results": {"notes": ["By their coarse meshes of k-points, the list's energies can be several meV off.", "The magnetic order is undecided, since the lowest states are too close to rank with confidence. One of them has opposed spins and no net moment, and the values are for another.", "This is the lowest state found from 26 collinear starts. The list's distances and energies, per magnetic atom, are from rougher runs with fewer k-points, on the structure relaxed from parallel spins. With the full k-points, and relaxed only where that promised a gain, the best other state lies 1.4 meV per magnetic atom higher. The list leaves out further states, from +2.7 up. The atoms that count as magnetic here are 2/3 of the V."]}}